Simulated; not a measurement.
{"title": "Selective deposition: binding and first reactions of SiH₄ [silane] on bare Mo(110)", "notation": "A star marks what is bound to the surface.", "series": [{"series": "Selective deposition: SiH₄ [silane] on each surface", "what_changes": "the surface"}, {"series": "Selective deposition: each precursor on bare Mo(110)", "what_changes": "the precursor"}], "method": {"slab": "The slab was cut from the bulk crystal, with 4 atomic layers. The lowest 2 are held at the bulk's places. For this record DFT relaxed all but the 32 held atoms of the slab's 64 (Mo₆₄), in a periodic cell of 10.89 by 10.89 Å at 109° (1.12 nm²) that is 22.5 Å high.", "dft": "Plane-wave PAW DFT, with a cutoff of 510 eV (around which the plane waves fade out), a 3×3 mesh of k-points centred on Γ, Gaussian smearing of 0.2 eV and a dipole correction. Each gas is one molecule in a box, at the same cutoff. Structures were converged on r²SCAN+rVV10's own forces, to 0.03 eV/Å unless a doubt says otherwise, by our optimiser, in which a learned potential only chooses the next point. Each energy is then a single point with a search for lower electronic states, magnetic ones included. The values in optB88-vdW, rev-vdW-DF2 and RPBE are such single points on r²SCAN+rVV10's structures, and not those methods' own minima or saddles. RPBE has no dispersion term, so can put a state that dispersion binds, as it does a large adsorbed molecule, far too high.", "search_for_poses": "Poses of the whole molecule were proposed by the learned potential PET-MAD-S 1.6.0 and another learned potential, from 208 starts and by brief heating. DFT relaxed 5 of the lowest. The bound state is the lowest that stayed whole, of those and of the reactions' own starts, and a lower one may exist.", "search_for_reactions": "The sorts of reaction were chosen by rule, from the molecule's groups and the face's sites. Each was searched with the potential PET-MAD (PET-MAD-S 1.6, learned from r²SCAN without spin), with D3(BJ) added, from many docked starts at a few sites of each kind and from the lowest poses, by climbing from half-made bonds and by driving them. DFT followed the likeliest paths of the likeliest sorts, going by their tops and by how firmly their products are held. A product is its own path's, and a lower one may lie at another site. A saddle has a negative curvature in DFT, and was followed down on both sides. No barrier was searched for between the gas, the bound state and a path's own start. A lower path, or another reaction altogether, may exist.", "warnings": "The optimiser's points go through the program's interface for dynamics, which can warn of a trajectory's energy whenever the search jumps to an unrelated structure. A real change of electronic state at a given structure shows against its single point, and is then listed as a doubt.", "states": "All of these are r²SCAN+rVV10's, unless a key names another method. An atom's number is its place in the cell, and a bonded neighbour is any atom within about 1.3 times the sum of the covalent radii, which at a saddle can be a mere contact. Energies count from the surface before the step, with any arriving gas far away. An imaginary wavenumber is from DFT's curvature along a direction that the optimiser's model gave, so its size is a lower limit. Where a molecule has no bound empty level, its LUMO is a state of its box. A d band's centre is taken from 10 eV below the Fermi level to 5 eV above. The dipole is the whole cell's, and is positive where its positive end is on top. Lists of vibrations hold the other atoms still, and so can give a smaller imaginary one. Positions are those of the molecule and the atoms that hold it, with the vacuum along +z."}, "known_errors": ["This method's transition states missed our check against measurements: r²SCAN+rVV10 put 18 of 19, mostly of small molecules on silicon and metals, lower against the gas than experiments do, and was off by 0.38 eV on average (76% of their mean size, or 3.7 decades in a rate at 250 °C), and rev-vdW-DF2 by 0.30 eV (59%). A second check judged r²SCAN+rVV10's mean errors by pass marks that we fixed beforehand. Its measurements are mostly of small molecules, and its desorptions mostly of weakly bound ones, near 200 K. The 55 free-energy barriers to desorption from metals were 22% off, mostly too high, which passes, but is no better than guessing one value for all (rev-vdW-DF2 was 30% off, mostly too low, and misses). Without Au and Ag r²SCAN+rVV10's error is 32%, which would miss. The 31 on bare oxides and graphite were 18% off, which passes (rev-vdW-DF2 was 29% off, and misses). The 20 prefactors of desorption were 1.5 decades off, mostly too high, which only just passes, but is no better than guessing one value for all. The 16 free-energy barriers to a first reaction on metals were 26% off, mostly too low, which misses (rev-vdW-DF2 was 26% off, mostly too low, and misses). The 14 free-energy barriers to a layer's decomposition on metals were 51% off, mostly too high, which misses, and is no better than guessing one value for all (rev-vdW-DF2 was 50% off, and misses). The worst was four times too high, in a perfect layer that left its fragments no free site, and 3 more layers gave no value. The 10 chances that a precursor reacts at a collision were 4.2 decades off, too high in 8, which misses, and is no better than guessing one value for all (rev-vdW-DF2 was 4.0 decades off, too high in 8, and misses). About half of those references are our estimates from the dose that saturates a face, whereas the calculation is for its best site. The 12 chances that H₂ or CH₄ reacts at a collision with a metal were 1.6 decades off, too high in 12, which passes (rev-vdW-DF2 was 1.0 decades off, too high in 10, and passes). The 43 full layers' densities were 27% off, which misses. On metals the outcome was right for 42 of 43 molecules that react on heating, and 18 of 27 that leave whole, which misses. Another 5 of its slowest cases hadn't ended. No rate was checked for a precursor of Mo, Ru or Hf, on a native oxide, or for any precursor on a layer.", "In r²SCAN+rVV10, 39 bound states moved by 0.02 eV on average (1% of the binding), and by 0.2 eV at most. The tops of 34 fastest reactions moved by 0.11 eV (11% of the barrier): four were lower by 0.1 to 0.5 eV, and three were higher, the worst by 0.8 and 1.2 eV. Once a slower reaction's top fell by 0.5 eV, which made it the fastest. Both searches share their potentials and their rules for sites, so they can miss the same path.", "Outside the rates, energies are electronic ones, extrapolated to no smearing, with no zero-point, thermal or entropy terms and no spin–orbit coupling. They hold for this slab and coverage, and the slab's size wasn't varied for this case.", "The face is one ideal slab, without steps, defects or impurities other than any that its description names, and it carries one such molecule in each cell.", "These are calculated steps on ideal slabs, and no forecast of whether or where a film grows, even where the methods agree. A rule that we built on such steps called 22 of 50 published cases of selective deposition rightly (44%), where always saying “no selectivity” gets 25."], "doubts": ["Some of these results are doubtful; see the notes after them."], "binding": {"value": {"quantity": "adsorption energy, which is negative where it binds. With its sign turned it's the barrier to desorption, if none lies in the way of adsorption", "eV": {"r²SCAN+rVV10": -2.78, "optB88-vdW": -2.25, "rev-vdW-DF2": -2.45, "RPBE": -1.81}, "agreement": "The slab's 3 methods with dispersion agree on the sign, and span 0.53 eV, or 19% of r²SCAN+rVV10's value. RPBE, without dispersion, has the same sign as r²SCAN+rVV10."}, "relaxed_poses_above_the_lowest_in_r²SCAN+rVV10_eV": "0.00 (it reacted), 0.30 (it reacted), 0.30 (it reacted), 0.31 (it reacted), 0.59. These are the relaxations' own energies, before any search for a lower magnetic state.", "held_by": "3 bonds between its Si and the face's Mo and 3 bonds between its H and the face's Mo", "shortest_distances_Å": {"its Si to the face's Mo": 2.5, "its H to the face's Mo": 1.81}, "its_most_stretched_bond": "Si–H, by 18%", "states": {"the surface alone": {"bonded_neighbours_Å": {"Mo50": "10 Mo at 2.65 to 3.15", "Mo61": "10 Mo at 2.65 to 3.15"}, "bader_charges_e": {"Mo50": -0.07, "Mo61": -0.07}, "work_function_eV": 4.74, "d_band_centres_from_the_fermi_level_eV": {"Mo50": -0.34, "Mo61": -0.34}, "dipole_e_Å": 0.08}, "the free molecule": {"bonded_neighbours_Å": {"Si65": "H66 1.48, H68 1.48, H67 1.48, H69 1.48"}, "bader_charges_e": {"Si65": 2.77}, "homo_lumo_gap_eV": {"r²SCAN+rVV10": 8.81}}, "the bound molecule": {"bonded_neighbours_Å": {"Mo50": "H69 1.81, Si65 2.51, 10 Mo at 2.70 to 3.20", "Mo61": "H68 1.81, Si65 2.50, 10 Mo at 2.70 to 3.20", "Si65": "H67 1.48, H66 1.70, H69 1.75, H68 1.75, Mo61 2.50, Mo50 2.51, Mo49 2.61"}, "bader_charges_e": {"Mo50": 0.15, "Mo61": 0.15, "Si65": 1.59, "sum over the atoms from the gas": -0.73}, "work_function_eV": 4.61, "dipole_e_Å": 0.14}}, "vibrations": {"method": "r²SCAN+rVV10, harmonic, with imaginary wavenumbers written as negative", "moving_atoms": "H4Si", "zero_point_energy_less_the_reactants_eV": -0.03, "wavenumbers_per_cm": [2216, 1594, 1575, 1440, 1120, 1025, 964, 680, 583, 581, 370, 343, 313, 185, 173]}, "positions_Å": "Mo49 3.71 5.08 12.64; Mo50 2.72 7.74 12.63; Mo61 0.87 5.12 12.63; Si65 2.21 6.13 14.49; H66 3.60 5.15 14.50; H67 2.08 6.23 15.96; H68 1.06 4.82 14.41; H69 3.10 7.63 14.41"}, "reactions": [{"sort": "scission of its Si–H bond", "equation": "SiH₄ → SiH₃* + H*", "reacting_bonds": {"where_the_path's_search_began": "with the molecule's Si brought to a Mo atom bonded to ten Mo, and its H to a Mo atom bonded to ten Mo", "bonds_to_break": ["Si65–H68"], "pairs_that_the_search_drew_together": ["Si65–Mo49", "H68–Mo61"]}, "outcome": "One saddle was found on the path.", "values": [{"quantity": "barrier, from the bound molecule to the highest saddle", "eV": {"r²SCAN+rVV10": 0.0, "optB88-vdW": 0.0, "rev-vdW-DF2": 0.0, "RPBE": 0.01}, "agreement": "The slab's 3 methods with dispersion span 0.00 eV."}, {"quantity": "energy of the highest saddle, from the reactants apart", "eV": {"r²SCAN+rVV10": -2.78, "optB88-vdW": -2.24, "rev-vdW-DF2": -2.44, "RPBE": -1.81}, "agreement": "The slab's 3 methods with dispersion agree on the sign, and span 0.54 eV, or 19% of r²SCAN+rVV10's value. RPBE, without dispersion, has the same sign as r²SCAN+rVV10."}, {"quantity": "reaction energy with all the products on the surface, from the reactants apart", "eV": {"r²SCAN+rVV10": -3.16, "optB88-vdW": -2.59, "rev-vdW-DF2": -2.8, "RPBE": -2.14}, "agreement": "The slab's 3 methods with dispersion agree on the sign, and span 0.57 eV, or 18% of r²SCAN+rVV10's value. RPBE, without dispersion, has the same sign as r²SCAN+rVV10."}], "notes": ["In the potential, 16 of the 16 paths that were found reached the product with no saddle."], "states": [{"state": "the path's start", "is": "a minimum", "energy_eV": -2.78, "lengths_Å": {"Si65–H68": 1.75, "Si65–Mo49": 2.61, "H68–Mo61": 1.81}, "bonded_neighbours_Å": {"Mo49": "H66 1.86, Si65 2.61, 10 Mo at 2.67 to 3.20", "Mo61": "H68 1.81, Si65 2.50, 10 Mo at 2.70 to 3.20", "Si65": "H67 1.48, H66 1.70, H69 1.74, H68 1.75, Mo61 2.50, Mo50 2.51, Mo49 2.61", "H68": "Si65 1.75, Mo61 1.81"}, "bader_charges_e": {"Mo49": 0.2, "Mo61": 0.15, "Si65": 1.59, "H68": -0.54, "sum over the atoms from the gas": -0.73}, "work_function_eV": 4.61, "dipole_e_Å": 0.14, "other_bonds_since_the_reactants": "Mo49–H66, Mo50–Si65, Mo50–H69 and Mo61–Si65 formed"}, {"state": "the saddle", "is": "a saddle", "energy_eV": -2.78, "lengths_Å": {"Si65–H68": 1.85, "Si65–Mo49": 2.6, "H68–Mo61": 1.8}, "imaginary_wavenumber_per_cm": 188, "bonded_neighbours_Å": {"Mo49": "H66 1.86, Si65 2.60, 10 Mo at 2.66 to 3.20", "Mo61": "H68 1.80, Si65 2.48, 10 Mo at 2.70 to 3.20", "Si65": "H67 1.48, H66 1.70, H69 1.71, H68 1.85, Mo61 2.48, Mo50 2.52, Mo49 2.60", "H68": "Mo61 1.80, Si65 1.85"}, "bader_charges_e": {"Mo49": 0.2, "Mo61": 0.14, "Si65": 1.52, "H68": -0.46, "sum over the atoms from the gas": -0.75}, "work_function_eV": 4.61, "dipole_e_Å": 0.14, "other_bonds_since_the_reactants": "Mo49–H66, Mo50–Si65 and Mo50–H69 formed"}, {"state": "the path's end", "is": "a minimum", "energy_eV": -3.16, "lengths_Å": {"Si65–H68": 3.23, "Si65–Mo49": 2.57, "H68–Mo61": 1.98}, "bonded_neighbours_Å": {"Mo49": "H66 1.85, Si65 2.57, 10 Mo at 2.66 to 3.21", "Mo61": "H68 1.98, Si65 2.50, 10 Mo at 2.71 to 3.19", "Si65": "H67 1.49, H69 1.67, H66 1.71, Mo61 2.50, Mo50 2.53, Mo49 2.57", "H68": "Mo64 1.95, Mo61 1.98, Mo60 2.02"}, "bader_charges_e": {"Mo49": 0.21, "Mo61": 0.17, "Si65": 1.3, "H68": -0.48, "sum over the atoms from the gas": -1.02}, "work_function_eV": 4.64, "dipole_e_Å": 0.12, "other_bonds_since_the_reactants": "Mo49–H66, Mo50–Si65, Mo50–H69, Mo60–H68, Mo61–Si65 and Mo64–H68 formed"}], "vibrations_at_its_top": {"method": "r²SCAN+rVV10, harmonic, with imaginary wavenumbers written as negative", "moving_atoms": "H4Si", "zero_point_energy_less_the_reactants_eV": -0.05, "wavenumbers_per_cm": [2217, 1621, 1537, 1439, 1130, 1103, 743, 654, 589, 575, 391, 352, 243, 191, -201]}, "positions_Å": {"the saddle": "Mo49 3.72 5.08 12.63; Mo50 2.71 7.73 12.63; Mo61 0.87 5.11 12.64; Si65 2.20 6.09 14.49; H66 3.62 5.16 14.49; H67 2.03 6.12 15.96; H68 1.21 4.54 14.31; H69 2.96 7.63 14.44", "the path's end": "Mo49 3.71 5.09 12.67; Mo50 2.71 7.74 12.61; Mo60 -0.92 2.59 12.59; Mo61 0.87 5.13 12.63; Mo64 1.85 2.54 12.60; Si65 2.21 6.12 14.49; H66 3.70 5.26 14.51; H67 2.03 6.08 15.96; H68 0.53 3.49 13.68; H69 2.84 7.67 14.46"}}], "rates": {"about": "Rates are by transition-state theory, from each named method's energies on r²SCAN+rVV10's structures, with a value for each temperature. The spread is the range of the methods' logarithms. rev-vdW-DF2 and optB88-vdW are close kin, so their agreement shows little. Gases are ideal, with their translation, rigid rotation, symmetry number and spin. Calculated vibrations are r²SCAN+rVV10's harmonic ones, of the whole molecule and of the surface's light atoms that it engages. A small imaginary one counts as real, and any under 50 cm⁻¹ is raised to that. Every site is taken to cover 0.2 nm², to match the calculated one, to ignore its neighbours and to trap each molecule that strikes it while it's empty. Desorption follows from that by detailed balance. “At once” marks a constant over kT/h, about 10¹³ s⁻¹, where this theory fails and no spread is given. A reaction's rate is how fast an unreacted site is converted for good, if that were its only reaction. A product can fall back until its by-product leaves, or until a further step uses it up, which is assumed to take a second. Only the time that a site spends unreacted is counted, so a rate can exceed that step's. An H atom that splits off an arriving molecule on a metal is assumed not to return. The rate includes the wait for a molecule, so it can't exceed the collisions, and methods that all reach that limit may still differ on the barrier. Tunnelling, other conformers and a weakly bound molecule's free gliding are left out, so the spread isn't the whole error. These are single steps on an ideal face, and not rates of growth.", "celsius": [150, 250, 350, 450], "gas_pressure_Pa": 10, "log10_collisions_with_a_site_per_second": [4.7, 4.6, 4.6, 4.5], "the_whole_molecule": {"vibrations": "calculated", "entropy_of_adsorption_J_per_mol_K_at_250_C_and_1_bar": -155, "desorption": {"log10_prefactor_per_second_at_250_C": 16.5, "arrhenius_activation_energy_eV_at_250_C": {"r²SCAN+rVV10": 2.78, "rev-vdW-DF2": 2.45, "optB88-vdW": 2.25}, "log10_rate_constant_per_second": {"r²SCAN+rVV10": [-16.7, -10.3, -6.1, -3.0], "rev-vdW-DF2": [-12.7, -7.1, -3.3, -0.6], "optB88-vdW": [-10.4, -5.2, -1.7, 0.7], "spread": [6.3, 5.1, 4.4, 3.7]}}, "log10_share_of_sites_taken_if_it_did_not_react": {"r²SCAN+rVV10": [0.0, 0.0, 0.0, 0.0], "rev-vdW-DF2": [0.0, 0.0, 0.0, 0.0], "optB88-vdW": [0.0, 0.0, 0.0, 0.0], "spread": [0.0, 0.0, 0.0, 0.0]}}, "reactions": [{"equation": "SiH₄ → SiH₃* + H*", "note": "By r²SCAN+rVV10 at 250 °C its H could return within a second, so its rate holds only if that H is carried off.", "vibrations": "calculated", "over_its_transition_state_from_the_bound_molecule": {"log10_prefactor_per_second_at_250_C": 12.8, "log10_rate_constant_per_second": {"r²SCAN+rVV10": [12.9, 12.9, 12.9, 12.9], "rev-vdW-DF2": [12.9, 12.9, 12.9, 12.9], "optB88-vdW": [12.9, 12.9, 12.9, 12.9], "spread": [0.0, 0.0, 0.0, 0.0]}}, "log10_reverse_rate_constant_per_second": {"r²SCAN+rVV10": [8.5, 9.4, 10.0, 10.4], "rev-vdW-DF2": [8.9, 9.7, 10.2, 10.6], "optB88-vdW": [8.9, 9.7, 10.3, 10.7], "spread": [0.4, 0.3, 0.3, 0.3]}, "log10_chance_that_a_colliding_molecule_reacts_before_it_leaves": {"r²SCAN+rVV10": [0.0, 0.0, 0.0, 0.0], "rev-vdW-DF2": [0.0, 0.0, 0.0, 0.0], "optB88-vdW": [0.0, 0.0, 0.0, 0.0], "spread": [0.0, 0.0, 0.0, 0.0]}, "log10_rate_per_site_per_second": {"r²SCAN+rVV10": [4.7, 4.6, 4.6, 4.5], "rev-vdW-DF2": [4.7, 4.6, 4.6, 4.5], "optB88-vdW": [4.7, 4.6, 4.6, 4.5], "spread": [0.0, 0.0, 0.0, 0.0]}}]}, "notes_on_the_results": {"doubts": ["The search for poses also met a reacted state (SiH₄ → SiH₂* + H* + H*) at about -3.4 eV in r²SCAN+rVV10, below the bound molecule and every product on the surface that is given. No path to it is given, so the molecule may be held more firmly than these values and rates suggest."]}, "run_times": ["placing of the adsorbate's starts, by geometry alone: 2 s on 4 vCPUs (AMD EPYC).", "relaxations with a learned potential, and not DFT, 2 runs (69 atoms): 1 to 17 s each on one shared H100.", "anneals by molecular dynamics, and relaxations with a learned potential, and not DFT, 2 runs (69 atoms): 32 to 54 s each on one shared H100.", "search for poses with the learned potential PET-MAD-S 1.6.0 and D3 (69 atoms): 449 s on 16 vCPUs (AMD EPYC).", "r²SCAN+rVV10 relaxation, with the learned potential PET-MAD choosing the steps, 7 runs (64 to 69 atoms): 106 to 1,178 s each on 16 vCPUs (AMD EPYC, Intel Xeon).", "r²SCAN+rVV10 single point, with a search for lower electronic states, 6 runs (64 to 69 atoms): 467 to 921 s each on 16 vCPUs (AMD EPYC, Intel Xeon).", "r²SCAN+rVV10 relaxation of a molecule in the DFT code, with the learned potential PET-MAD choosing the steps (5 atoms): 15 s on 8 vCPUs (AMD EPYC).", "r²SCAN+rVV10 single point of a molecule in the DFT code, with a search for lower electronic states (5 atoms): 26 s on 8 vCPUs (AMD EPYC).", "search for the step's paths with the learned potential PET-MAD and D3(BJ) (69 atoms): 2,419 s on 16 vCPUs (AMD EPYC).", "r²SCAN+rVV10 search for saddles and their ends in the DFT code, with the learned potential PET-MAD choosing the steps (69 atoms): 5,572 s on 32 vCPUs (Intel Xeon).", "rev-vdW-DF2 single point of a molecule in the DFT code, with a search for lower electronic states (5 atoms): 15 s on 8 vCPUs (AMD EPYC).", "optB88-vdW single point of a molecule in the DFT code, with a search for lower electronic states (5 atoms): 15 s on 8 vCPUs (AMD EPYC).", "RPBE single point of a molecule in the DFT code, with a search for lower electronic states (5 atoms): 9 s on 8 vCPUs (AMD EPYC).", "rev-vdW-DF2 single point, with a search for lower electronic states, 2 runs (64 to 69 atoms): 230 to 363 s each on 16 vCPUs (AMD EPYC, Intel Xeon).", "optB88-vdW single point, with a search for lower electronic states, 2 runs (64 to 69 atoms): 253 to 445 s each on 16 vCPUs (AMD EPYC, Intel Xeon).", "RPBE single point, with a search for lower electronic states, 2 runs (64 to 69 atoms): 244 to 414 s each on 16 vCPUs (AMD EPYC, Intel Xeon).", "rev-vdW-DF2 single points on 3 structures in the DFT code, with a search for lower electronic states (69 atoms): 690 s on 16 vCPUs (AMD EPYC).", "optB88-vdW single points on 3 structures in the DFT code, with a search for lower electronic states (69 atoms): 1,282 s on 16 vCPUs (Intel Xeon).", "RPBE single points on 3 structures in the DFT code, with a search for lower electronic states (69 atoms): 568 s on 16 vCPUs (AMD EPYC).", "r²SCAN+rVV10 force constants by finite differences in the DFT code, 3 runs (69 atoms): 776 to 2,029 s each on 16 vCPUs (AMD EPYC, Intel Xeon).", "r²SCAN+rVV10 force constants by finite differences in the DFT code (5 atoms): 64 s on 8 vCPUs (AMD EPYC)."]}